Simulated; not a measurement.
{"formula": "C3H2N2O3", "space_group": "P2_1/c", "property": "spin–orbit splittings at the band edges", "method": {"name": "r²SCAN with spin–orbit coupling", "program": "dft", "known_error": "In our tests on 11 semiconductors with no atom heavier than tellurium, r²SCAN's split-off energies were typically 5% under the measured ones (in Carrier and Wei, arXiv:cond-mat/0403409), while its gaps are usually too narrow, and its spin splittings have had only one test against measurement (Sakano et al., arXiv:1205.3005)."}, "notes": ["The bands, and so the gap, were made self-consistent with spin–orbit coupling, with no atom moved.", "The crystal has an inversion, which with time reversal keeps every level twofold, so no band's spins are split.", "Coordinates of k are in the reciprocal axes of the conventional cell.", "The remaining notes are on the crystal's structure and ground state.", "In a crystal of molecules, the gap in r²SCAN+rVV10 was typically 35 to 45% narrower than by G₀W₀ in our tests."], "values": {"r²SCAN_gap_without_the_coupling_eV": 3.05, "r²SCAN_gap_with_the_coupling_eV": 3.05, "valence_top_at": "Γ", "conduction_bottom_at": "near k = (0.48, 0.21, −0.42)", "valence_spin_splitting_meV": 0, "valence_spin_splitting_coefficient_α_eV_Å": 0, "conduction_spin_splitting_meV": 0, "conduction_spin_splitting_coefficient_α_eV_Å": 0}, "structure": {"cell": {"a": 4.843, "b": 8.138, "c": 11.535, "beta": 112.84}, "sites": [["C", "4e", 0.028, 0.225, 0.2163], ["C", "4e", 0.1762, 0.2091, 0.3606], ["C", "4e", 0.4672, 0.1349, 0.7901], ["H", "4e", 0.1873, 0.1464, 0.595], ["H", "4e", 0.4117, 0.6884, 0.5149], ["O", "4e", 0.0762, 0.1344, 0.4267], ["O", "4e", 0.2082, 0.6637, 0.3513], ["O", "4e", 0.3242, 0.553, 0.7087], ["N", "4e", 0.2177, 0.1797, 0.6851], ["N", "4e", 0.4347, 0.2043, 0.8944]], "relaxed_in": "r²SCAN+rVV10", "starting_structure": "a calculated one from the Materials Cloud three-dimensional crystals database, as copied in the data set Massive Atomic Diversity"}, "ground_state": {"method": "r²SCAN+rVV10", "program": "dft", "energy_above_hull_meV_per_atom": 99, "magnetic_order": "none"}, "notes_on_the_results": {"notes": ["Without the coupling, neither edge is a threefold level that lies clear of the other bands, so no split-off energy is given."]}, "run_times": {"this_property": ["r²SCAN single point (40 atoms, 30 k-points): 12 s on 4 vCPUs (AMD EPYC).", "r²SCAN single point (40 atoms, 96 k-points): 10 s on 16 vCPUs (AMD EPYC).", "r²SCAN single point with band energies, 2 runs (40 atoms, 30 k-points): 9 s (bands at 34 k-points) and 11 s (bands at 81 k-points) on 16 vCPUs (AMD EPYC).", "r²SCAN+SOC single point with band energies (40 atoms, 30 k-points, with a search for the band edges over many further k-points): 41 s on 16 vCPUs (AMD EPYC).", "Together these used 20 vCPU-minutes."]}}